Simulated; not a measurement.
{"formula": "Ba3LaNb3O12", "space_group": "R3m", "property": "Bader charges", "method": {"name": "r²SCAN, with Bader's analysis of the density", "program": "our DFT code", "known_error": "In our tests on over 100 crystals, our DFT code's and VASP's mean charges of an element differed by 0.01 e in the median, and by about 0.3 e at most, in perchlorates, where our DFT code's match a calculation with all the electrons."}, "notes": ["Sites are numbered by element in the order of the structure's list, and are given only where an element's atoms differ by 0.05 e or more.", "A Bader charge is not an oxidation state: in a salt it's usually smaller, and in an alloy it also counts how the atoms share the space.", "Our own script averages the atoms' charges, and gives any maximum of the density on a bond between two like atoms of a non-metal or metalloid to those atoms.", "The remaining notes are on the crystal's structure and ground state.", "In a wide-gap oxide of Ti, V, Nb, Ta, Mo or W, the gap in r²SCAN is typically 0 to 15% below the measured edge of absorption, by our tests."], "values": {"mean_charges_e": {"Ba": 1.59, "La": 2.22, "Nb": 2.8, "O": -1.28}, "charges_of_unlike_sites_e": {"Nb1": 2.83, "Nb2": 2.77, "Nb3": 2.81, "O1": -1.32, "O2": -1.25, "O3": -1.23, "O4": -1.34}, "mean_basin_volumes_Å3": {"Ba": 20.8, "La": 19.6, "Nb": 9.0, "O": 12.9}}, "structure": {"cell": {"a": 5.757, "c": 27.618}, "sites": [["Ba", "3a", 0, 0, 0], ["Ba", "3a", 0, 0, 0.157], ["Ba", "3a", 0, 0, 0.5785], ["La", "3a", 0, 0, 0.4326], ["Nb", "3a", 0, 0, 0.2896], ["Nb", "3a", 0, 0, 0.7134], ["Nb", "3a", 0, 0, 0.8646], ["O", "9b", 0.1639, 0.8361, 0.3292], ["O", "9b", 0.1671, 0.8329, 0.4977], ["O", "9b", 0.1652, 0.8348, 0.7445], ["O", "9b", 0.1679, 0.8321, 0.9129]], "relaxed_in": "r²SCAN", "starting_structure": "a calculated one from the Alexandria database"}, "ground_state": {"method": "r²SCAN", "program": "our DFT code", "energy_above_hull_meV_per_atom": 49, "magnetic_order": "none"}, "run_times": {"this_property": ["Our DFT code, r²SCAN single point with Bader charges (19 atoms, 196 k-points): 34 s on 4 vCPUs (AMD EPYC)."]}}